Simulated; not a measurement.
{"formula": "MgTeO4", "space_group": "P2/c", "property": "point defect", "of": {"defect": "N on O's site", "site": ["O", "4g", 0.2818, 0.395, 0.0665]}, "method": {"name": "HSE06 supercell at one k-point, with the atoms held where r²SCAN left them after a search in PBEsol, and corrected for its size", "program": "VASP 6.6.1, with our DFT code for the band gap and the permittivities, and pydefect 0.10.1 for the correction"}, "notes": ["VASP then ran HSE06 on three of the defect's structures and on the perfect cell, with the atoms held. Those are the states that were stable in r²SCAN or might become so, and the hybrid hasn't tested any other charge. The valence-band top is the perfect cell's highest level, moved by r²SCAN's step from its k-point to the true top, and the gap of 3.6 eV is HSE06's by our DFT code. These values leave out spin–orbit coupling, which hardly changes the ground state's gap.", "Only the nearest neighbours are listed, so longer bonds may be left out.", "The remaining notes are on the crystal's structure and ground state.", "The gap in r²SCAN is typically 20 to 30% too narrow, by our tests."], "caution": "Some of these results are doubtful; see the notes after them.", "structure": {"cell": {"a": 4.689, "b": 5.599, "c": 5.038, "beta": 93.11}, "sites": [["Mg", "2e", 0, 0.1525, 0.25], ["Te", "2f", 0.5, 0.6662, 0.25], ["O", "4g", 0.24, 0.1229, 0.5949], ["O", "4g", 0.2818, 0.395, 0.0665]], "relaxed_in": "r²SCAN", "starting_structure": "a calculated one from the Materials Project"}, "values": {"host_band_gap_eV": 3.62, "stable_charges": [0, -1], "further_charges_may_be_stable": true, "transition_levels": [{"charges": "0/-1", "above_valence_band_eV": 2.26, "below_conduction_band_eV": 1.35}]}, "ground_state": {"method": "r²SCAN", "program": "our DFT code", "energy_above_hull_meV_per_atom": 0, "magnetic_order": "none"}, "notes_on_the_results": {"notes": ["Charges from +1 to −1 were calculated, in a supercell of 96 atoms whose images lie 10.9 Å apart. There, at one mean-value k-point, away from Γ, VASP relaxed ten defect structures with PBEsol, and then, with r²SCAN, the best at each charge that the defect held. A relaxation stops, often at its first step in the second functional, once it is predicted to gain under 4 meV more in the first or 8 meV in the second, and that gain is counted. One that runs out of steps may have up to 50 meV left. The size correction (after Kumagai and Oba) uses a static permittivity of 8.5 to 11.0 by axis. Of two sites it is on the one that is lowest at a charge of −1, by 1.14 eV in PBEsol. Its other charges were started only there, and on another site its levels may differ.", "The study in r²SCAN has these doubts. At a charge of +1, but for the move of the valence-band top to HSE06's, holes are bound hardly more deeply than in the perfect crystal, if at all, and may lie on the host. So that charge isn't counted. Whether a charge more positive than 0 is stable isn't known, since that turns on an energy that this method can't give. The hybrid ran only on its structures, so a level beside a charge of +1 isn't settled here either.", "As the Fermi level rises through the gap, the defect's charge goes from 0 to −1. (0/−1) lies 2.26 eV above the valence-band top and 1.35 eV below the conduction-band bottom. No positive state was found to be stable in the gap.", "Counting from the valence-band top, the study from r²SCAN's energies, in the same gap, has (+1/0) at 0.13 eV; (0/−1) at 2.40 eV. Not all of that study's levels are settled.", "At a charge of −1, it has 2 Te at 1.94 to 1.97 Å and 1 Mg at 2.10 Å, where O had 2 Te at 1.97 to 2.03 Å and 1 Mg at 2.14 Å. At a charge of 0, with one unpaired electron and 77% of the atoms' spin on one N, it has 2 Te at 2.04 Å and 1 Mg at 2.15 Å, where O had 2 Te at 1.97 to 2.03 Å and 1 Mg at 2.14 Å.", "HSE06 often makes so wide a gap too narrow, by a few tenths of an eV or, in the widest, by over 2 eV, so levels may lie further from one edge or both than is given, and one just inside the true gap may be missed."], "on_the_method": {"known_error": "Only two deep acceptors' levels were checked, which were 0.06 and 0.13 eV deeper than measured."}}, "run_times": {"this_property": ["Our DFT code, r²SCAN single point (12 atoms, 72 k-points): 8 s on 4 vCPUs (Intel Xeon Platinum 8488C).", "Our DFT code, HSE06 single point with band energies (12 atoms, 72 k-points, bands at 1 k-point): 50 s on 16 vCPUs (Intel Xeon).", "Our DFT code, r²SCAN single point with band energies (12 atoms, 160 k-points, bands at 4 k-points): 12 s on 4 vCPUs (Intel Xeon).", "Our DFT code, r²SCAN DFPT Γ-point phonons, permittivity and Born charges with their ground state (12 atoms, 108 k-points, further k-points of its own for the field's response): 76 s on 4 vCPUs (AMD EPYC).", "pydefect, finite-size charge corrections, 12 runs: 2 to 3 s each on 4 vCPUs, summing to 31 s.", "Its runs, timed or not, include those on the perfect crystal, and the semilocal search for the defect's structures."]}}